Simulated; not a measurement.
{"formula": "AgNi(CO3)2", "space_group": "C2/c", "property": "altermagnetism and spin splitting", "method": {"name": "r²SCAN+U (U = 2.4 eV on Ni)", "program": "dft", "known_error": "Its classing of a given order agreed with a second analysis for all 137 antiferromagnets in our tests, so it is as sure as the calculated order and structure."}, "notes": ["In the calculated order, spins are opposed in all of the Ni–Ni pairs at 3.40 Å and in all of the Ag–Ag pairs at 3.75 Å. The real crystal's pattern can be another.", "The remaining notes are on the crystal's structure and ground state.", "r²SCAN+U can choose the wrong magnetic order, or give one to a crystal that really has none."], "caution": "The crystal's structure or ground state is in some doubt; see the notes after the results.", "values": {"is_altermagnet": false, "largest_spin_moment_within_a_sphere_μB": 1.74}, "structure": {"cell": {"a": 7.752, "b": 9.583, "c": 5.886, "beta": 105.93}, "sites": [["Ag", "4e", 0, 0.1214, 0.25], ["Ni", "4e", 0, 0.5891, 0.25], ["C", "8f", 0.2448, 0.1501, 0.7518], ["O", "8f", 0.1181, 0.4148, 0.1156], ["O", "8f", 0.1285, 0.0758, 0.6067], ["O", "8f", 0.2259, 0.2824, 0.7582]], "relaxed_in": "r²SCAN+U (U = 2.4 eV on Ni)", "starting_structure": "a calculated one from the Alexandria database"}, "ground_state": {"method": "r²SCAN+U", "program": "dft", "energy_above_hull_meV_per_atom": 82, "magnetic_order": "antiferromagnetic"}, "notes_on_the_results": {"notes": ["It isn't an altermagnet, since a translation takes one spin's atoms to the other's, which makes the two spins' bands the same at every k-point. None of the orders that were searched is one.", "The remaining notes are on the crystal's structure and ground state.", "The crystal has moments on Ag, which has no U, and in our tests on such compounds the gap in r²SCAN+U was typically a third of HSE06's."]}}